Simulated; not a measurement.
{"material": "amorphous SiO₂/largely crystalline HfO₂ with an oxide layer of 75% P and 25% Ga", "family": "dipole layers between amorphous silica and largely crystalline hafnia", "design": {"dopant": "P", "codopant": "Ga", "share": 25}, "added_cations_1e14_per_cm2": {"Ga": 1.81, "P": 5.44}, "method": "Learned potentials made this structure. NEP89 quenched the two films, and PET-MAD relaxed them, and then, with every mass set to 25 u, melted the middle of the stack at 5000 K, held it at 3200 K for 4.5 ps, cooled it to 1400 K in 9 ps and then to 100 K, and relaxed it. r²SCAN at 500 eV (PAW, Γ point, dipole correction) then relaxed it for up to 12 steps, towards 0.12 eV/Å. Atoms tagged 0 stayed where the potentials put them, and those tagged 2 moved as one body. The undoped stacks' and crystalline oxides' values were calculated beforehand in the DFT code, with the same PAW files. A threshold shift is the vacuum step of a blank, which is the same stack with a layer of HfO₂, less this stack's. In trials with P alone, no chain of bonds joined the silica to the hafnia in 3 of 16 cells. The shift of such a cell is that of two separate faces with the oxide between them, and not of a bonded gate stack.", "check_against_measurements": "This method missed its check: for six elements, differences between mean shifts were 0.32 V off, where 0.25 was allowed and predicting no change gives 0.44. That supports a large change's direction, and not its size. The other quantities are unchecked. No measured shift was compared for Ga. No measured shift was compared for P.", "limits": "There is no silicon channel, gate metal or fixed charge, and the layer was put at the interface by hand. The potentials have no explicit long-range electrostatics. PET-MAD's energies favour large dipoles more than r²SCAN's do, so it probably exaggerates differences between layers. The slab's free faces can set its gap. The melt's height is fixed by an assumed volume for each oxide, which the added thickness mostly repeats.", "note": "This is one small glass. Its step scatters from glass to glass by 0.6 to 1.2 V, depending on the layer, so only the mean of many is a prediction. A state's shares are as the DFT code divides it among the atoms, and another division would give other shares.", "zero_of_the_shifts": "The blank only adds HfO₂ to HfO₂, which should shift nothing, yet its vacuum step lies 0.26 ± 0.05 V from that of the stack with no layer, for an unknown cause. So the zero of these shifts is unsure by about that much, and those from the blank were mostly more negative than the measured ones.", "threshold_shift_of_all_cells_V": {"mean": -0.287, "standard_error": 0.1, "cells": 124, "mean_from_the_stack_with_no_layer": -0.021}, "r2SCAN": {"vacuum_step_hafnia_less_silica_eV": -0.376, "slab_gap_eV": 1.97, "highest_filled_state_shares": {"O": 0.96, "Si": 0.0, "Hf": 0.04, "P": 0.0, "Ga": 0.01}, "lowest_empty_state_shares": {"O": 0.34, "Si": 0.0, "Hf": 0.0, "P": 0.64, "Ga": 0.01}, "threshold_shift_V": -1.304, "largest_force_left_eV_per_angstrom": 0.902, "dopants": {"Ga": {"effective_coordination_number": 4.03, "oxygen_bond_angstrom": 1.868, "share_of_its_oxygens_on_Si": 0.22, "share_of_its_oxygens_on_Hf": 0.56}, "P": {"effective_coordination_number": 3.58, "oxygen_bond_angstrom": 1.538, "share_of_its_oxygens_on_Si": 0.19, "share_of_its_oxygens_on_Hf": 0.62}}, "Si_O_Si_bridges": 43, "oxygens_on_one_Si": 10, "O_O_bonds": 1}, "structure_from_the_learned_potentials": {"cell_angstrom": [10.5, 10.5, 30.0], "elements": "O O Si O O Si O Si Si O O O Si O O O O O O O O O O Si O O O O O Si Si O Si Si O O O O Si O O O O Si Si O Si Si Si O O Si Si O Si O O O Si O O O Si O Si O O Si O O O Si O O Hf O O O Hf O Hf O O O O O O Hf O O Hf O O O O O Hf O Hf O Hf O Hf O Hf Hf O Hf Hf Hf O Hf O O Hf O O Hf O Hf O Hf O O O O O O O O Hf Hf O Hf O O O O Hf O Hf O O O P O O Ga P O Ga P O O O O P O P O O O O O O P O O O O", "tags": "10111001000001111011110001100110010111100010001010000010110100100001101012122121121112211211112112221122221222212121212211221221111211122221121211111111111111111111111111", "positions_angstrom": [[6.649, 7.065, 11.114], [4.267, 9.809, 8.774], [2.596, 0.811, 11.833], [1.408, 0.886, 15.353], [1.188, 0.851, 12.666], [1.011, 0.326, 6.726], [6.202, 9.382, 6.853], [8.004, 8.954, 13.178], [4.406, 6.244, 7.195], [1.91, 1.123, 5.625], [3.037, 5.492, 7.586], [6.726, 3.792, 5.165], [10.164, 8.204, 6.614], [1.045, 6.281, 9.988], [0.265, 5.948, 14.246], [3.432, 10.014, 12.319], [7.58, 4.314, 10.426], [7.624, 4.59, 7.584], [2.54, 8.654, 10.289], [6.553, 8.269, 13.441], [3.295, 2.234, 12.086], [2.39, 0.732, 10.236], [8.337, 10.475, 7.844], [10.288, 6.881, 9.155], [7.386, 8.302, 8.892], [1.926, 3.879, 9.31], [8.032, 9.222, 11.538], [5.408, 3.419, 7.447], [9.9, 5.67, 8.149], [2.972, 8.49, 11.885], [5.806, 7.163, 12.5], [10.489, 1.35, 7.432], [3.357, 1.663, 6.152], [1.081, 4.711, 10.378], [8.288, 2.269, 6.512], [10.095, 4.085, 10.388], [1.725, 4.485, 11.811], [5.543, 2.737, 18.904], [7.799, 7.991, 10.44], [9.252, 4.658, 5.662], [2.946, 2.609, 7.432], [0.332, 9.541, 6.0], [4.276, 7.54, 12.143], [2.288, 4.052, 7.761], [7.985, 3.82, 6.193], [8.599, 2.178, 9.148], [8.797, 3.187, 10.369], [4.647, 9.438, 7.232], [2.736, 9.955, 9.308], [0.233, 6.815, 5.978], [1.908, 10.267, 7.95], [6.268, 4.406, 8.436], [8.918, 1.454, 7.75], [4.84, 5.424, 5.829], [2.624, 3.549, 12.745], [10.433, 8.205, 8.228], [1.73, 7.973, 12.73], [6.343, 3.691, 9.919], [7.622, 9.087, 7.507], [9.184, 7.169, 10.302], [4.16, 0.255, 6.379], [5.475, 5.844, 8.404], [0.941, 1.657, 14.062], [4.175, 7.852, 6.985], [10.364, 5.351, 6.617], [8.543, 8.26, 6.454], [1.026, 4.237, 6.76], [4.968, 4.819, 14.195], [5.528, 3.697, 15.186], [4.233, 2.712, 5.235], [8.841, 2.3, 11.757], [5.255, 3.833, 5.85], [0.945, 6.23, 19.003], [6.67, 0.806, 24.774], [6.609, 2.484, 20.616], [6.674, 4.306, 24.784], [1.419, 0.804, 24.775], [7.072, 1.056, 16.222], [2.715, 9.546, 24.406], [5.017, 9.814, 18.572], [6.59, 6.294, 20.664], [9.441, 2.554, 23.015], [5.405, 0.872, 21.161], [9.014, 5.672, 18.244], [5.551, 4.402, 21.061], [9.112, 7.806, 24.827], [6.719, 6.052, 22.823], [4.067, 4.113, 19.474], [2.582, 2.959, 18.999], [6.715, 9.556, 22.817], [1.671, 5.662, 20.83], [0.141, 1.067, 21.092], [6.616, 7.298, 18.926], [5.3, 7.903, 21.182], [6.72, 2.562, 22.821], [0.86, 8.518, 15.679], [6.016, 2.715, 16.843], [1.467, 6.05, 22.823], [2.717, 2.55, 24.408], [6.671, 7.807, 24.776], [4.362, 9.72, 20.641], [9.466, 9.314, 19.879], [7.967, 9.552, 24.401], [4.187, 9.548, 23.015], [0.053, 0.804, 23.301], [7.968, 2.552, 24.405], [2.758, 8.614, 19.989], [7.968, 6.053, 24.408], [2.716, 6.048, 24.41], [0.052, 7.803, 23.302], [3.861, 7.8, 24.833], [0.816, 10.142, 16.794], [3.865, 4.298, 24.835], [9.256, 8.037, 13.567], [5.302, 7.8, 23.305], [0.504, 7.628, 21.09], [4.19, 6.05, 23.022], [9.673, 7.376, 19.488], [1.419, 7.8, 24.778], [0.056, 4.303, 23.305], [0.734, 8.623, 18.338], [0.903, 9.72, 20.313], [9.112, 0.8, 24.826], [9.439, 9.554, 23.009], [8.408, 6.775, 20.827], [3.86, 0.795, 24.828], [1.47, 2.56, 22.821], [5.009, 9.528, 16.177], [0.41, 4.179, 21.127], [2.728, 0.536, 20.729], [6.194, 8.262, 17.331], [5.306, 4.302, 23.309], [3.36, 6.013, 19.556], [1.788, 2.407, 20.727], [7.936, 1.37, 19.843], [4.192, 2.553, 23.021], [1.466, 9.551, 22.819], [9.115, 4.301, 24.828], [5.301, 0.8, 23.303], [4.777, 4.744, 17.496], [2.396, 7.497, 18.42], [1.423, 4.303, 24.783], [7.683, 4.272, 19.815], [9.44, 6.053, 23.019], [4.273, 10.349, 17.228], [5.962, 5.779, 13.359], [2.96, 4.066, 21.208], [0.538, 7.882, 14.051], [8.06, 10.478, 15.791], [1.69, 3.094, 13.986], [9.633, 1.434, 19.397], [8.727, 2.731, 13.252], [9.348, 4.246, 13.235], [6.199, 6.501, 16.299], [4.41, 1.328, 16.991], [7.756, 9.119, 16.474], [4.791, 5.981, 16.602], [9.444, 0.339, 16.274], [8.575, 4.247, 18.527], [4.059, 5.752, 15.271], [7.394, 2.669, 13.809], [8.002, 10.261, 14.232], [0.61, 0.662, 18.655], [4.115, 7.197, 17.276], [3.873, 4.42, 13.141], [9.348, 5.445, 14.298], [2.838, 9.846, 17.391], [9.715, 3.22, 18.696], [9.814, 1.968, 14.044], [7.671, 3.73, 17.357]]}, "structure_after_r2SCAN": {"cell_angstrom": [10.5, 10.5, 30.0], "elements": "O O Si O O Si O Si Si O O O Si O O O O O O O O O O Si O O O O O Si Si O Si Si O O O O Si O O O O Si Si O Si Si Si O O Si Si O Si O O O Si O O O Si O Si O O Si O O O Si O O Hf O O O Hf O Hf O O O O O O Hf O O Hf O O O O O Hf O Hf O Hf O Hf O Hf Hf O Hf Hf Hf O Hf O O Hf O O Hf O Hf O Hf O O O O O O O O Hf Hf O Hf O O O O Hf O Hf O O O P O O Ga P O Ga P O O O O P O P O O O O O O P O O O O", "tags": "10111001000001111011110001100110010111100010001010000010110100100001101012122121121112211211112112221122221222212121212211221221111211122221121211111111111111111111111111", "positions_angstrom": [[6.638, 7.151, 11.101], [4.267, 9.809, 8.774], [2.608, 0.85, 11.789], [1.369, 1.127, 15.386], [1.263, 0.967, 12.701], [1.011, 0.326, 6.726], [6.202, 9.382, 6.853], [7.954, 9.162, 13.126], [4.406, 6.244, 7.195], [1.91, 1.123, 5.625], [3.037, 5.492, 7.586], [6.726, 3.792, 5.165], [10.164, 8.204, 6.614], [1.051, 6.296, 9.979], [0.211, 6.217, 14.278], [3.462, 10.067, 12.264], [7.614, 4.369, 10.371], [7.624, 4.59, 7.584], [2.543, 8.634, 10.292], [6.516, 8.445, 13.369], [3.354, 2.263, 11.884], [2.292, 0.69, 10.219], [8.337, 10.475, 7.844], [10.288, 6.881, 9.155], [7.386, 8.302, 8.892], [1.952, 3.888, 9.31], [8.043, 9.313, 11.47], [5.408, 3.419, 7.447], [9.9, 5.67, 8.149], [2.956, 8.54, 11.906], [5.802, 7.279, 12.484], [10.489, 1.35, 7.432], [3.357, 1.663, 6.152], [1.11, 4.729, 10.373], [8.288, 2.269, 6.512], [10.132, 4.08, 10.369], [1.796, 4.54, 11.788], [5.104, 3.179, 18.757], [7.813, 8.038, 10.437], [9.252, 4.658, 5.662], [2.946, 2.609, 7.432], [0.332, 9.541, 6.0], [4.245, 7.573, 12.162], [2.288, 4.052, 7.761], [7.985, 3.82, 6.193], [8.599, 2.178, 9.148], [8.81, 3.215, 10.352], [4.647, 9.438, 7.232], [2.726, 9.931, 9.309], [0.233, 6.815, 5.978], [1.908, 10.267, 7.95], [6.268, 4.406, 8.436], [8.918, 1.454, 7.75], [4.84, 5.424, 5.829], [2.808, 3.601, 12.601], [10.433, 8.205, 8.228], [1.696, 8.142, 12.793], [6.373, 3.704, 9.921], [7.622, 9.087, 7.507], [9.185, 7.182, 10.302], [4.16, 0.255, 6.379], [5.475, 5.844, 8.404], [1.067, 1.868, 14.045], [4.175, 7.852, 6.985], [10.364, 5.351, 6.617], [8.543, 8.26, 6.454], [1.026, 4.237, 6.76], [4.976, 4.929, 14.036], [5.447, 3.861, 15.106], [4.233, 2.712, 5.235], [8.803, 2.418, 11.787], [5.255, 3.833, 5.85], [0.565, 6.712, 18.858], [6.172, 1.286, 24.563], [6.152, 2.932, 20.454], [6.175, 4.786, 24.572], [0.921, 1.284, 24.563], [6.804, 1.285, 16.105], [2.217, 10.026, 24.194], [4.738, 10.105, 18.411], [6.092, 6.742, 20.469], [8.942, 3.034, 22.804], [4.914, 1.338, 20.965], [8.739, 5.936, 18.259], [5.042, 4.859, 20.837], [8.614, 8.286, 24.615], [6.22, 6.532, 22.611], [3.576, 4.495, 19.218], [2.066, 3.389, 18.699], [6.217, 10.036, 22.606], [1.312, 6.136, 20.653], [-0.38, 1.415, 20.947], [5.968, 7.491, 18.633], [4.865, 8.358, 20.975], [6.221, 3.042, 22.609], [0.795, 8.728, 15.818], [5.819, 2.972, 16.826], [0.969, 6.53, 22.611], [2.219, 3.03, 24.197], [6.173, 8.287, 24.564], [3.933, 10.165, 20.453], [8.984, 9.881, 19.576], [7.468, 10.032, 24.189], [3.689, 10.028, 22.804], [-0.445, 1.284, 23.089], [7.47, 3.032, 24.193], [2.38, 8.954, 19.863], [7.469, 6.533, 24.196], [2.218, 6.528, 24.198], [-0.446, 8.283, 23.09], [3.362, 8.28, 24.621], [0.528, 10.523, 16.799], [3.367, 4.778, 24.623], [9.243, 8.364, 13.619], [4.803, 8.28, 23.093], [0.0, 8.151, 20.914], [3.692, 6.53, 22.81], [9.274, 7.846, 19.307], [0.921, 8.28, 24.566], [-0.442, 4.783, 23.094], [0.371, 9.066, 18.302], [0.626, 10.137, 20.232], [8.614, 1.28, 24.614], [8.94, 10.034, 22.798], [7.881, 7.369, 20.544], [3.362, 1.275, 24.616], [0.972, 3.04, 22.61], [4.595, 9.831, 16.002], [-0.062, 4.748, 20.927], [2.23, 0.969, 20.48], [5.773, 8.499, 17.044], [4.808, 4.782, 23.097], [2.983, 6.432, 19.297], [1.048, 2.939, 20.336], [7.328, 1.815, 19.449], [3.694, 3.033, 22.81], [0.967, 10.031, 22.607], [8.617, 4.781, 24.617], [4.803, 1.28, 23.091], [4.305, 5.026, 17.22], [2.029, 7.898, 18.18], [0.924, 4.783, 24.571], [7.366, 4.611, 19.837], [8.942, 6.533, 22.807], [3.966, 10.669, 17.117], [6.034, 5.931, 13.354], [2.432, 4.441, 20.915], [0.514, 8.158, 14.148], [7.78, 10.716, 15.664], [1.988, 3.193, 13.936], [9.046, 1.321, 19.318], [8.824, 2.968, 13.252], [9.457, 4.477, 13.128], [5.751, 6.765, 16.031], [4.149, 1.637, 16.885], [7.431, 9.352, 16.326], [4.335, 6.211, 16.277], [9.182, 0.55, 16.121], [8.335, 4.503, 18.599], [3.81, 5.826, 14.877], [7.555, 2.988, 13.952], [7.789, 10.523, 14.098], [0.25, 1.089, 18.554], [3.543, 7.42, 16.802], [4.152, 4.406, 12.796], [9.327, 5.644, 14.23], [2.539, 10.192, 17.395], [9.436, 3.454, 18.844], [9.966, 2.251, 13.986], [7.452, 3.963, 17.405]]}, "run_times": ["melt and quench of 2 cells with the learned potential PET-MAD, 64 runs (170 atoms): 2,056 to 5,456 s each on 4 vCPUs (AMD EPYC, Intel Xeon).", "r²SCAN relaxation, 127 runs (170 atoms): 117 to 1,226 s each on 16 vCPUs (AMD EPYC, Intel Xeon).", "HSE06 single point, 4 runs (170 atoms): 515 to 1,251 s each on 16 vCPUs (AMD EPYC, Intel Xeon)."]}